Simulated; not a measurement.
{"formula": "KNa3Zr2Se6", "space_group": "C2/m", "property": "band gap", "method": {"name": "HSE06, without phonons or spin–orbit coupling, but for the values that name the coupling", "program": "dft", "known_error": "In our tests on 150 semiconductors to which it gave 1 to 4 eV, HSE06 missed the measured gap by 0.3 eV on average, and was up to about 1 eV too narrow in ionic ones."}, "notes": ["The change that spin–orbit coupling makes to the gap is from HSE06 made self-consistent with it.", "In our tests on 16 gaps under 4 eV, HSE06 with the coupling was 0.2 eV narrower than measured on average, and it can be 1 eV narrower in an ionic crystal.", "Coordinates of k are in the reciprocal axes of the conventional cell."], "structure": {"cell": {"a": 7.088, "b": 12.332, "c": 7.242, "beta": 109.92}, "sites": [["K", "2a", 0, 0, 0], ["Na", "2d", 0, 0.5, 0.5], ["Na", "4h", 0, 0.1515, 0.5], ["Zr", "4g", 0, 0.33, 0], ["Se", "4i", 0.2988, 0, 0.772], ["Se", "8j", 0.2321, 0.3111, 0.7696]], "relaxed_in": "r²SCAN+rVV10", "starting_structure": "a calculated one, made by putting other elements into a structure from the Materials Project or the Crystallography Open Database and relaxing it with the learned potential PET-OMat"}, "values": {"band_gap_eV": 2.3, "gap_type": "indirect", "valence_top_at": "Γ", "conduction_bottom_at": "zone-boundary point k = (0, 1, 0)", "least_direct_gap_eV": 2.5, "least_direct_gap_at": "zone-boundary point k = (0, 1, 0)", "band_gap_with_spin_orbit_eV": 2.19, "least_direct_gap_with_spin_orbit_eV": 2.44}, "ground_state": {"method": "r²SCAN+rVV10", "program": "dft", "energy_above_hull_meV_per_atom": 26, "band_gap_eV": 1.83, "magnetic_order": "none"}, "run_times": {"this_property": ["HSE06 single point with band energies, 2 runs (12 atoms): 12 s (18 k-points, bands at 7 k-points) and 13 s (36 k-points, bands at 6 k-points) on 16 vCPUs (AMD EPYC).", "r²SCAN+SOC single point with band energies (12 atoms, 3×3×3 k-mesh, with a search for the band edges over many further k-points): 14 s on 16 vCPUs (Intel Xeon).", "HSE06+SOC single point with band energies (12 atoms, 18 k-points, bands at 1 k-point): 58 s on 32 vCPUs (Intel Xeon).", "r²SCAN single point, 2 runs (12 atoms): 11 s (36 k-points) and 22 s (135 k-points) on 4 vCPUs (Intel Xeon).", "r²SCAN single point with band energies (12 atoms, 36 k-points, bands at 79 k-points): 13 s on 16 vCPUs (Intel Xeon).", "r²SCAN single point with band energies, 2 runs (12 atoms, 36 k-points): 11 s (bands at 8 k-points) and 20 s (bands at 45 k-points) on 4 vCPUs (Intel Xeon).", "Together these used 49 vCPU-minutes."]}}